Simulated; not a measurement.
{"formula": "MgO", "crystal": "MgO", "space_group": "Fm-3m", "property": "how much a point defect lowers the lattice thermal conductivity", "of": {"defect": "Pt on Mg's site", "site": "4a (0, 0, 0)", "charge": 0, "unpaired_electrons": 2, "guest's_distance_from_that_site_in_r²SCAN_Å": 0.0, "masses_amu": {"Pt": 195.1, "Mg": 24.3}, "1e20_per_cm3_as_percent_of_the_atoms": 0.092}, "series": ["Defects on Mg's site in MgO, at a charge of 0, as scatterers of heat", "Pt on Mg's site in MgO, at each charge, as a scatterer of heat", "Pt on Mg's site in different crystals, at a charge of 0, as a scatterer of heat"], "method": {"programs": "VASP 6.6.1 for the forces, phono3py 4.13 for three-phonon scattering and the Boltzmann equation, FourPhonon 1.3 for four-phonon scattering, and our own scripts for the sum over the three lowest branches, isotope scattering (by Tamura's formula), relaxations, force constants and T-matrix", "steps": ["The defect's spin and starting structure were taken from a separate search of ours in VASP, among several structures. By that search's energies in r²SCAN, set against HSE06's band edges, this is its stable charge for Fermi levels from 3.34 to 4.99 eV above the valence-band top, in a gap of 6.54 eV.", "It was relaxed in r²SCAN in supercells of 64 and 216 sites, and from r²SCAN's structure in HSE06 and in PBEsol in 64, each at that method's own lattice constants, with its spin held. Since one k-point can distort a defect in the small supercell, r²SCAN relaxed it there with 4 symmetric ones, and the force that one alone then leaves was taken out of the other two methods' relaxations. Its distances and stretching constants are given for the large supercell in r²SCAN, and for the small one in the other two. ", "In each of those, force constants were calculated for the guest and its first neighbours, and for any far-moved or spin-bearing atoms and their neighbours, by moves of ±0.02 Å, with symmetry used for equivalent atoms. In r²SCAN's small supercell that was done for the nearest 19 atoms, out to about the second neighbours, and every method takes the outer ones' part from there. HSE06 and PBEsol take the change from the small supercell to the large one from r²SCAN. Further out, to about 8 Å, the change in the force constants comes from the defect's strain and the pure crystal's third-order constants.", "Each phonon's rate of scattering is the T-matrix's, which holds to all orders for one defect in an endless crystal (after Mingo and others, 2010). It's averaged over the defect's orientations, multiplied by the concentration, and added to the phonon's other rates. A rate that is given for a frequency is a weighted mean over the phonons within about 12% of it, each scaled to it as the fourth power (or within about 20% and as the square, for the pure crystal's). So near a sharp resonance it can be far from the rate at that very frequency. Mass and bonds interfere, so their separate parts don't add up to the whole. A resonance here is a frequency at which one scattering channel's phase shift rises through an odd multiple of π/2, where that channel scatters as strongly as it can. It may be sharp or very broad, and is counted only if the shift goes on by at least 0.1π before it falls back. The shifts are found with the crystal's spectrum smoothed over about 0.2% of its highest frequency, so a resonance that needs a sharper feature of that spectrum, such as a flat band's edge, isn't counted. In 200 tests on coarser grids of frequencies and wavevectors, 96% gave the same result within 3%. In the others the lowest resonance moved by up to 60%, or was found on only one grid.", "The pure crystal was relaxed in each method, at 0 K and with no thermal expansion. HSE06's was relaxed in r²SCAN with the hybrid's change in the forces and stress added, as found in a supercell of 64 atoms.", "Its harmonic force constants come from moving each atom by ±0.02 Å, in r²SCAN in a supercell of 216 atoms. HSE06's and PBEsol's are those, plus the method's own difference from r²SCAN in 64 atoms. Each supercell has one k-point, away from Γ, and a cutoff of 420 eV. The dipoles' long-range part has VASP's Born charges in PBEsol, and the electronic permittivity in r²SCAN from our DFT code. It's multiplied by 1.01 in HSE06 and 0.92 in PBEsol, as fitted to their distant force constants.", "Its third- and fourth-order constants were fitted to the forces in small, randomly shaken supercells, in r²SCAN and in PBEsol. HSE06 has no fit of its own. It takes r²SCAN's, with the third order multiplied by 0.98, the ratio of the two methods' cubic forces in one shaken supercell.", "The conductivity is the lattice's alone, with three-phonon, four-phonon and natural isotope scattering, and is a mean over directions unless one is named. Relaxation times were summed over a mesh of 29,791 wavevectors, except in the three lowest branches, which our own script summed over 6,000 distinct ones that crowd towards Γ. There the three- and four-phonon rates are interpolated, with the three-phonon ones near Γ calculated on meshes two and four times as fine. For longer waves than were calculated, both are taken to fall as the square of the frequency. What the full solution of the Boltzmann equation adds to the relaxation times' result was taken from a mesh of 9,261 wavevectors, and the tunnelling between branches was added."], "known_error": "This method missed our pass mark against measurements at 300 K. For 11 impurities that give few free carriers, r²SCAN's added thermal resistivity is typically off by a factor of 1.6, either way, where the mark was 1.5. The worst three are off by 2.5 to 3, and the conductivity itself typically by 22%. Of 21 pairs of their samples that differ clearly, 15 are in the right order. A twelfth impurity gave no result. No oxide is in that check. The change in the force constants is cut off beyond the nearest atoms, in every method alike. Against r²SCAN's own forces for a frozen sound wave, on ten dopants, that put the bonds' part of the scattering off by about 10% in the middle of the acoustic band, and by a typical factor of 1.5 (2.7 at worst) at the lowest frequencies tested, either way. Against published calculations of 12 defects, r²SCAN's added resistivity is within 40% for nine. For three shallow dopants it's about two to four times smaller than theirs, which we haven't explained."}, "results": {"r²SCAN": {"mean_conductivity_at_300_K_W_per_m_K": {"pure": 50.4, "1e17 per cm³": 50.3, "1e18 per cm³": 49.9, "1e19 per cm³": 46.9, "1e20 per cm³": 34.9, "1e21 per cm³": 14.1}, "defects_per_cm3_that_lower_it_by": {"a tenth": 1.7e+19, "half": 2.9e+20}, "with_1e20_defects_per_cm3": {"fall_at_300_K_percent": 31, "added_thermal_resistivity_at_300_K_m_K_per_kW": 8.8, "conductivity_at_300_K_with_part_of_the_scattering_W_per_m_K": {"the change of mass alone": 39.1, "the change of the bonds alone": 42.6}, "other_conductivities_W_per_m_K": {"at 200 K": {"pure": 81.8, "with_defects": 46.4}, "at 400 K": {"pure": 36.0, "with_defects": 27.4}, "at 600 K": {"pure": 22.3, "with_defects": 18.5}, "with boundaries that limit free paths to 20 nm, at 300 K": {"pure": 19.7, "with_defects": 16.9}, "with boundaries that limit free paths to 100 nm, at 300 K": {"pure": 32.9, "with_defects": 25.2}, "with boundaries that limit free paths to 1000 nm, at 300 K": {"pure": 44.2, "with_defects": 30.9}}, "below_which_half_of_the_heat_is_carried_by_relaxation_times_at_300_K": {"frequency_THz": {"pure": 6.9}, "free_path_nm": {"pure": 33}}, "mean_scattering_rates_of_phonons_at_300_K_per_ns": {"2 THz": {"by_the_defects": 9.8, "by_their_mass_alone": 12, "by_their_bonds_alone": 0.21, "in_the_pure_crystal": 55}, "3 THz": {"by_the_defects": 340, "by_their_mass_alone": 530, "by_their_bonds_alone": 1.1, "in_the_pure_crystal": 140}, "4 THz": {"by_the_defects": 230, "by_their_mass_alone": 180, "by_their_bonds_alone": 3.7, "in_the_pure_crystal": 300}, "6 THz": {"by_the_defects": 57, "by_their_mass_alone": 46, "by_their_bonds_alone": 19, "in_the_pure_crystal": 330}, "8 THz": {"by_the_defects": 51, "by_their_mass_alone": 27, "by_their_bonds_alone": 60, "in_the_pure_crystal": 370}, "12 THz": {"by_the_defects": 130, "by_their_mass_alone": 22, "by_their_bonds_alone": 130, "in_the_pure_crystal": 540}}}, "lowest_resonance": {"frequency_THz": 3.4}, "the_guest's_neighbours": [{"to": "6 O", "distance_Å": 2.23, "stretching_constant_eV_per_Å2": 6.0}], "Mg's_neighbours_in_the_pure_crystal": [{"to": "6 O", "distance_Å": 2.1, "stretching_constant_eV_per_Å2": 1.4}], "principal_stiffnesses_against_moving_that_atom_alone_eV_per_Å2": {"Pt": [16.2, 16.2, 16.2], "Mg in the pure crystal": [12.3, 12.3, 12.3]}}, "HSE06": {"mean_conductivity_at_300_K_W_per_m_K": {"pure": 51.2, "1e17 per cm³": 51.2, "1e18 per cm³": 50.7, "1e19 per cm³": 47.7, "1e20 per cm³": 35.6, "1e21 per cm³": 14.5}, "defects_per_cm3_that_lower_it_by": {"a tenth": 1.7e+19, "half": 2.9e+20}, "with_1e20_defects_per_cm3": {"fall_at_300_K_percent": 31, "added_thermal_resistivity_at_300_K_m_K_per_kW": 8.6, "conductivity_at_300_K_with_part_of_the_scattering_W_per_m_K": {"the change of mass alone": 39.4, "the change of the bonds alone": 44.6}, "other_conductivities_W_per_m_K": {"at 200 K": {"pure": 83.3, "with_defects": 47.2}, "at 400 K": {"pure": 36.7, "with_defects": 27.9}, "at 600 K": {"pure": 22.6, "with_defects": 18.8}, "with boundaries that limit free paths to 20 nm, at 300 K": {"pure": 19.8, "with_defects": 17.0}, "with boundaries that limit free paths to 100 nm, at 300 K": {"pure": 33.2, "with_defects": 25.5}, "with boundaries that limit free paths to 1000 nm, at 300 K": {"pure": 44.8, "with_defects": 31.4}}, "below_which_half_of_the_heat_is_carried_by_relaxation_times_at_300_K": {"frequency_THz": {"pure": 6.8}, "free_path_nm": {"pure": 34}}, "mean_scattering_rates_of_phonons_at_300_K_per_ns": {"2 THz": {"by_the_defects": 9.5, "by_their_mass_alone": 12, "by_their_bonds_alone": 0.16, "in_the_pure_crystal": 53}, "3 THz": {"by_the_defects": 280, "by_their_mass_alone": 550, "by_their_bonds_alone": 0.86, "in_the_pure_crystal": 130}, "4 THz": {"by_the_defects": 280, "by_their_mass_alone": 170, "by_their_bonds_alone": 2.9, "in_the_pure_crystal": 290}, "6 THz": {"by_the_defects": 60, "by_their_mass_alone": 46, "by_their_bonds_alone": 14, "in_the_pure_crystal": 330}, "8 THz": {"by_the_defects": 47, "by_their_mass_alone": 26, "by_their_bonds_alone": 45, "in_the_pure_crystal": 370}, "12 THz": {"by_the_defects": 130, "by_their_mass_alone": 22, "by_their_bonds_alone": 120, "in_the_pure_crystal": 540}}}, "lowest_resonance": {"frequency_THz": 3.4}, "the_guest's_neighbours": [{"to": "6 O", "distance_Å": 2.22, "stretching_constant_eV_per_Å2": 6.2}], "Mg's_neighbours_in_the_pure_crystal": [{"to": "6 O", "distance_Å": 2.1, "stretching_constant_eV_per_Å2": 1.3}], "principal_stiffnesses_against_moving_that_atom_alone_eV_per_Å2": {"Pt": [16.8, 16.8, 16.8], "Mg in the pure crystal": [12.3, 12.3, 12.3]}}, "PBEsol": {"mean_conductivity_at_300_K_W_per_m_K": {"pure": 50.5, "1e17 per cm³": 50.5, "1e18 per cm³": 50.1, "1e19 per cm³": 47.1, "1e20 per cm³": 35.0, "1e21 per cm³": 13.9}, "defects_per_cm3_that_lower_it_by": {"a tenth": 1.7e+19, "half": 2.8e+20}, "with_1e20_defects_per_cm3": {"fall_at_300_K_percent": 31, "added_thermal_resistivity_at_300_K_m_K_per_kW": 8.8, "conductivity_at_300_K_with_part_of_the_scattering_W_per_m_K": {"the change of mass alone": 39.2, "the change of the bonds alone": 42.3}, "other_conductivities_W_per_m_K": {"at 200 K": {"pure": 81.1, "with_defects": 46.0}, "at 400 K": {"pure": 36.2, "with_defects": 27.5}, "at 600 K": {"pure": 22.3, "with_defects": 18.5}, "with boundaries that limit free paths to 20 nm, at 300 K": {"pure": 20.0, "with_defects": 17.1}, "with boundaries that limit free paths to 100 nm, at 300 K": {"pure": 33.5, "with_defects": 25.6}, "with boundaries that limit free paths to 1000 nm, at 300 K": {"pure": 44.8, "with_defects": 31.3}}, "below_which_half_of_the_heat_is_carried_by_relaxation_times_at_300_K": {"frequency_THz": {"pure": 6.9}, "free_path_nm": {"pure": 30}}, "mean_scattering_rates_of_phonons_at_300_K_per_ns": {"2 THz": {"by_the_defects": 12, "by_their_mass_alone": 14, "by_their_bonds_alone": 0.23, "in_the_pure_crystal": 55}, "3 THz": {"by_the_defects": 470, "by_their_mass_alone": 600, "by_their_bonds_alone": 1.2, "in_the_pure_crystal": 150}, "4 THz": {"by_the_defects": 180, "by_their_mass_alone": 150, "by_their_bonds_alone": 4.1, "in_the_pure_crystal": 290}, "6 THz": {"by_the_defects": 55, "by_their_mass_alone": 44, "by_their_bonds_alone": 21, "in_the_pure_crystal": 310}, "8 THz": {"by_the_defects": 54, "by_their_mass_alone": 25, "by_their_bonds_alone": 70, "in_the_pure_crystal": 350}, "12 THz": {"by_the_defects": 120, "by_their_mass_alone": 20, "by_their_bonds_alone": 120, "in_the_pure_crystal": 550}}}, "lowest_resonance": {"frequency_THz": 3.2}, "the_guest's_neighbours": [{"to": "6 O", "distance_Å": 2.22, "stretching_constant_eV_per_Å2": 5.9}], "Mg's_neighbours_in_the_pure_crystal": [{"to": "6 O", "distance_Å": 2.1, "stretching_constant_eV_per_Å2": 1.3}], "principal_stiffnesses_against_moving_that_atom_alone_eV_per_Å2": {"Pt": [15.2, 15.2, 15.2], "Mg in the pure crystal": [11.8, 11.8, 11.8]}}}, "agreement": "At 300 K, 1e20 of these defects per cm³ lower the mean conductivity by 31% in r²SCAN, 31% in HSE06 and 31% in PBEsol. So the methods agree closely on the added resistivity, whose largest value is 1.02 times the smallest. Beside that of the Mg that it replaces, the guest's mean stiffness is 32% higher in r²SCAN, 37% higher in HSE06 and 29% higher in PBEsol. In r²SCAN and HSE06 the change of mass alone scatters more than that of the bonds; in PBEsol the changes of mass and of the bonds scatter about equally. The lowest resonance is at 3.4 THz in r²SCAN, 3.4 THz in HSE06 and 3.2 THz in PBEsol.", "structure": {"host": {"cell_in_Å": {"r²SCAN": {"a": 4.193}, "HSE06": {"a": 4.197}, "PBEsol": {"a": 4.208}}, "sites_in_r²SCAN": [["Mg", "4a", 0.0, 0.0, 0.0], ["O", "4b", 0.5, 0.5, 0.5]], "starting_structure": "a measured one from the Crystallography Open Database"}, "the_guest's_place_in_r²SCAN_as_fractions_of_the_cell": [0.0, 0.0, 0.0], "nearby_atoms_in_r²SCAN_in_Å_from_the_guest_with_x_along_a_and_y_in_the_plane_of_a_and_b": [["Pt", 0.0, 0.0, 0.0], ["O", 0.0, 0.0, 2.23], ["O", 0.0, 2.23, 0.0], ["O", -2.23, 0.0, 0.0], ["O", 2.23, 0.0, 0.0], ["O", 0.0, -2.23, 0.0], ["O", 0.0, 0.0, -2.23], ["Mg", 2.11, 2.11, 0.0], ["Mg", -2.11, -2.11, 0.0], ["Mg", -2.11, 0.0, -2.11], ["Mg", 0.0, 2.11, -2.11], ["Mg", 2.11, 0.0, 2.11], ["Mg", 0.0, -2.11, 2.11], ["Mg", 2.11, -2.11, 0.0], ["Mg", 0.0, -2.11, -2.11], ["Mg", 2.11, 0.0, -2.11], ["Mg", -2.11, 2.11, 0.0], ["Mg", -2.11, 0.0, 2.11], ["Mg", 0.0, 2.11, 2.11]]}, "notes": {"on all the methods": ["These values are for this defect alone, spread at random, with no clusters or precipitates. The higher concentrations may be far more than the crystal can dissolve.", "Scattering by the defect's spin, or by its hopping between equivalent distortions, is left out.", "Spin–orbit coupling is left out.", "In r²SCAN, the added resistivity at 1e20 per cm³ changes by 0.67% without the finest mesh of wavevectors, by relaxation times, and by 0.4% if the second neighbours' own force constants come from the strain alone.", "The pure crystal's own force constants and scattering rates were calculated once beforehand, in 138 core-hours, which the runs below leave out."]}, "run_times": ["r²SCAN relaxation in VASP, 2 runs (64 to 216 atoms): 511 to 1,827 s each on 32 vCPUs (AMD EPYC).", "r²SCAN relaxation in VASP (64 atoms): 71 s on 16 vCPUs (AMD EPYC).", "r²SCAN force constants in VASP (64 atoms): 745 s on 16 vCPUs (AMD EPYC).", "the change in the force constants, and the supercell's stability, 4 runs: 1 to 2 s each on 4 vCPUs (AMD EPYC).", "r²SCAN force constants in VASP, 2 runs (216 atoms): 2,168 to 2,646 s each on 32 vCPUs (AMD EPYC, Intel Xeon).", "the T-matrix, and the Boltzmann equation in phono3py, 3 runs: 279 to 447 s each on 16 vCPUs (AMD EPYC).", "the scattering's phase shifts, for any resonances, 3 runs: 87 to 107 s each on 16 vCPUs (AMD EPYC).", "HSE06 relaxation in VASP (64 atoms): 524 s on 16 vCPUs (AMD EPYC).", "HSE06 single point, with the orbitals' phases, in VASP (64 atoms): 159 s on 16 vCPUs (Intel Xeon).", "HSE06 force constants in VASP (64 atoms): 1,882 s on 16 vCPUs (AMD EPYC).", "PBEsol relaxation in VASP (64 atoms): 118 s on 16 vCPUs (Intel Xeon).", "PBEsol force constants in VASP (64 atoms): 305 s on 16 vCPUs (AMD EPYC)."]}